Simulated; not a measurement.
{"formula": "La5Ir2O12", "space_group": "C2/m", "property": "band gap and magnetic moments under pressure", "method": {"name": "r²SCAN, from cells of slightly less and more volume with the shape and atoms relaxed, at 0 K", "program": "The DFT code (and the DFT code for the ground state's spin–orbit coupling)", "known_error": "In our tests of r²SCAN on nine mostly stiff crystals without moments, the gap's dE/d ln V was on average 1.0 eV from the measured one and its dE/dP 7 meV per GPa, though a soft crystal's error per GPa can be many times that, and those tests say nothing of a magnet's slopes."}, "notes": ["The slopes leave out spin–orbit coupling, which can change them.", "The remaining notes are on the crystal's structure and ground state.", "The magnetic orders were compared without spin–orbit coupling, which is strong on Ir, and can change which is lowest.", "r²SCAN can choose the wrong magnetic order, or give one to a crystal that really has none."], "caution": "Some of these results are doubtful; see the notes after them.", "values": {"gap_slope_with_pressure_meV_per_GPa": -1.3, "gap_slope_with_log_volume_eV": 0.18, "least_direct_gap_slope_with_log_volume_eV": 0.18, "log_moment_slope_with_log_volume": -0.01, "hydrostatic_bulk_modulus_GPa": 139}, "structure": {"cell": {"a": 12.89, "b": 6.2, "c": 7.67, "beta": 107.08}, "sites": [["La", "2a", 0, 0, 0], ["La", "4i", 0.3055, 0, 0.6646], ["La", "4i", 0.3069, 0, 0.1424], ["Ir", "4h", 0, 0.2464, 0.5], ["O", "4i", -0.0002, 0, 0.3353], ["O", "4i", 0.4989, 0, 0.6676], ["O", "8j", 0.1537, 0.2476, 0.0776], ["O", "8j", 0.159, 0.2627, 0.5792]], "relaxed_in": "r²SCAN", "starting_structure": "a calculated one from the Alexandria database"}, "ground_state": {"method": "r²SCAN", "program": "The DFT code, and the DFT code for spin–orbit coupling, in r²SCAN's locally collinear form", "energy_above_hull_meV_per_atom": 0, "band_gap_eV": 0.31, "band_gap_with_spin_orbit_eV": 0.36, "magnetic_order": "antiferromagnetic"}, "notes_on_the_results": {"notes": ["With 1% less and more volume (steps of 0.01 in ln V), and the shape and atoms relaxed, in the same magnetic order, the pressure changes by +1.42 and −1.36 GPa, which is a bulk modulus of 139 GPa. Each 1% of volume changes a by 0.28%, b by 0.26% and c by 0.48%, and the angles too.", "The r²SCAN gap changes by −2 meV when squeezed and by +2 meV when stretched, so dE/d ln V is 0.18 eV and dE/dP is −1.3 meV per GPa.", "The gap stays direct, so the least direct gap has nearly the same slope.", "The integral of the spin density's size, which is 0.14 μB per atom, changes by 0.00% when squeezed and by −0.02% when stretched, so d ln m/d ln V is −0.01.", "A slope of under 1 eV in the volume is within the method's error, so even its sign is unsure.", "The remaining notes are on the crystal's structure and ground state.", "Without a U, the gap in r²SCAN of a compound with moments on an open d shell can be several times too narrow.", "The two runs' gaps are 0.36 eV with the coupling and 0.32 eV without it. The gap with the coupling is given as it stands, so its difference from the ground state's own gap includes the change of PAW data.", "With spin–orbit coupling, Ir's spin density can point many ways within each atom, and r²SCAN has no unique form for that. The run with it takes the locally collinear form, which follows the spin's direction at each point. The gap and Ir's spin can depend strongly on that choice, and on the code. The projected form, which is the DFT code's default and takes only the spin along one axis, tends to give narrower gaps, and the multicollinear form wider ones. None is known to be the most accurate."]}, "run_times": {"this_property": ["r²SCAN relaxation in a fixed cell, 9 runs (38 atoms, 80 k-points, spin-polarised): from 63 s (1 step) to 2.5 min (5 steps) on 16 vCPUs (AMD EPYC), summing to 16 min.", "r²SCAN single point with band energies, 3 runs (38 atoms, 80 k-points, bands at 64 k-points, spin-polarised): 81 s to 1.9 min each on 16 vCPUs (AMD EPYC), summing to 5.2 min.", "Together these used 5.7 vCPU-hours."]}}